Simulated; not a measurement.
{"formula": "Ag2PbInF8", "space_group": "P-1", "property": "magnetic ground state among collinear orders", "method": {"name": "r²SCAN", "program": "dft", "known_error": "On insulators without a U in our tests, it told rightly whether a magnet has a net moment or is an antiferromagnet in 124 of 135, missed measured ordered moments by 0.4 μB on average, and gave an order to 9 of 22 that really have none. Its competing phases and elements may have used any of our builds. Put on one zero, their energies agreed within 0.13 meV per atom in nine of ten, but about one magnetic run in fifty ended in another state."}, "notes": ["The moments are spins alone, and a site's is that within a sphere whose radius is about 0.4 of its atom's shortest bond.", "A label such as F3 counts that element's sites, in the structure's order.", "The values with spin–orbit coupling rest on a further run, with no atom moved and the spins started along c. All the others leave it out."], "caution": "Some of these results are doubtful; see the notes after them.", "structure": {"cell": {"a": 4.272, "b": 5.478, "c": 7.5, "alpha": 92.6, "beta": 89.68, "gamma": 94.3}, "sites": [["Ag", "2i", 0.4822, 0.4954, 0.7452], ["Pb", "1a", 0, 0, 0], ["In", "1b", 0, 0, 0.5], ["F", "2i", 0.0683, 0.7668, 0.2751], ["F", "2i", 0.0633, 0.7642, 0.7075], ["F", "2i", 0.4284, 0.2288, 0.51], ["F", "2i", 0.4978, 0.2637, 0.0115]], "relaxed_in": "r²SCAN", "starting_structure": "a calculated one from the Alexandria database"}, "values": {"magnetic_order": "ferromagnetic", "kind_of_order_is_decided_in_this_method": false, "net_moment_μB_per_formula_unit": 1.0, "magnetisation_T": 0.067, "site_moments_μB": {"Ag": 0.33, "F3": 0.06, "F4": 0.09}, "with_spin_orbit": {"sizes_of_spin_moments_μB": {"Ag": 0.31}, "net_spin_moment_μB_per_formula_unit": 0.97}, "without_it_on_the_same_k_points": {"sizes_of_spin_moments_μB": {"Ag": 0.33}, "net_spin_moment_μB_per_formula_unit": 1.0}, "list_of_orders": [{"order": "parallel spins", "energy_meV_per_magnetic_atom": 0}, {"order": "spins opposed in none of the Ag–Ag pairs at 3.68 Å, half at 4.27 Å, half at 5.48 Å and none at 6.69 Å", "energy_meV_per_magnetic_atom": 0.1}, {"order": "spins opposed in none of the Ag–Ag pairs at 3.68 Å, none at 4.27 Å, all at 5.48 Å and all at 6.69 Å", "energy_meV_per_magnetic_atom": 0.2}, {"order": "spins opposed in none of the Ag–Ag pairs at 3.68 Å, half at 4.27 Å, half at 5.48 Å and all at 6.69 Å", "energy_meV_per_magnetic_atom": 0.2}, {"order": "spins opposed in all of the Ag–Ag pairs at 3.68 Å, all at 4.27 Å, all at 5.48 Å and none at 6.69 Å", "energy_meV_per_magnetic_atom": 0.8}]}, "ground_state": {"method": "r²SCAN", "program": "dft", "energy_above_hull_meV_per_atom": 44}, "notes_on_the_results": {"notes": ["By their coarse meshes of k-points, the list's energies can be several meV off.", "The lowest orders that were compared lie within 1 meV per magnetic atom of each other, so in this method the crystal would order only below about 10 K, if at all, unless other pairs of spins couple more strongly.", "The magnetic order is undecided, since the lowest states are too close to rank with confidence. One of them has opposed spins and no net moment, and the values are for another.", "This is the lowest state found from 25 collinear starts. The list's distances and energies, per Ag, are from rougher runs with fewer k-points, on the structure relaxed from parallel spins. With the full k-points, and relaxed only where that promised a gain, the best other state of short period (spins opposed in none of the pairs at 3.68 Å, none at 4.27 Å, all at 5.48 Å and all at 6.69 Å) lies 0.2 meV per Ag higher. An order that turns over less often, as with two layers up and two down, or unevenly, as with one spin in four, lies closer to parallel spins, at +0.1 meV per Ag with the full k-points, but isn't counted as the best other state. The list leaves out further states, from +0.2 up.", "Without a U, the gap in r²SCAN of a compound with moments on an open d shell can be several times too narrow."]}}